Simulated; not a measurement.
{"material": "amorphous Ge₂₂Ag₁₈Te₆₀", "family": "selector and phase-change alloys", "design": {"base": "Te", "second": "Ag", "second_percent": 18, "third": "Ge", "third_percent": 22, "fourth": null, "fourth_percent": 0}, "nominal_atomic_percent": {"Ag": 18.0, "Ge": 22.0, "Te": 60.0}, "method": "One cell of this glass, which learned potentials quenched from the melt and DFT then relaxed. One cell's values scatter about the glass's. The melts were cooled under a load, which was chosen to bring six trial glasses near their measured densities. So fast a quench leaves more disorder than a real glass has, and the composition may really crystallise or unmix. VASP then calculated the cells in r²SCAN+rVV10 at one k-point, without spin. A cell counts as relaxed if no force is over 0.15 eV/Å. A learned potential proposes how the ions follow a strain or a field, and directions in which it slides are pinned. That can leave one cell's modulus a fifth too high. The moduli are Voigt's averages, an upper bound. Neighbours are counted within 0.4 Å of the sum of their covalent radii but not across four-membered rings, and their means are over the atoms. The mean bond length averages each kind of bond's median. The formation energy is from the elements' crystals and molecules, whose runs had their own cutoff and k-meshes, with no correction. The electrons' responses are plain r²SCAN's. The spectrum is of independent electrons on a finer mesh, with the empty bands raised by HSE06's shift. Tauc's line is fitted where α is 100,000 to 400,000 per cm. The index is at 1550 nm, from that spectrum alone. The index leaves out the defects' absorption, below the Tauc gap or under 0.25 eV in r²SCAN. A nearly gapless cell's index can be a fifth from the others'.", "check_against_measurements": {"summary": "Against measurements on chalcogenide films and glasses, this method's mean error, and its root-mean-square error in a change, were: density 3% low and 4% (32 cases, and 1 with no value); Young's modulus 14% low and 20% (32 cases); index 7% high and 11% (18 cases); dielectric constant κ 4% high and 24% (8 cases, and 2 with no value); Tauc gap 22% low and 29% (27 cases). Over amorphous materials of all sorts, they were 1% high and 2% for 50 bond lengths, and 1% high and 13% for 53 coordination numbers. Between like materials the Tauc gap did no better than predicting no change. There were too few cases to judge dielectric constant κ. No formation energy or thermal conductivity was compared.", "properties": {"density": {"bar": "met", "least_change_taken_as_resolved": "10%"}, "Young's modulus": {"bar": "missed, with an error in a change of 20%, against a bar of 13% and 44% for predicting no change", "least_change_taken_as_resolved": "22%"}, "refractive index": {"bar": "missed, with an error in a change of 11%, against a bar of 3.5% and 22% for predicting no change", "least_change_taken_as_resolved": "13%"}, "mean bond length": {"bar": "missed, with an error in a change of 2.7% among films, against a bar of 2% and 22% for predicting no change", "least_change_taken_as_resolved": "4%"}, "mean coordination number": {"bar": "missed, with an error in a change of 13% (15% among films), against a bar of 10% and 69% for predicting no change", "least_change_taken_as_resolved": "17%"}}, "failed": {"Tauc gap, between like materials": "an error in a change of 29%, against a bar of 9% and 24% for predicting no change"}}, "atoms_in_the_cell": {"Ag": 18, "Ge": 22, "Te": 60}, "density_g_per_cm3": 6.111, "youngs_modulus_gpa": 28.095, "mean_coordination": 3.46, "mean_bond_length_angstrom": 2.774, "formation_energy_ev_per_atom": 0.041, "bulk_modulus_gpa": 26.863, "shear_modulus_gpa": 10.596, "failures": [], "structure_from_the_learned_potential": {"cubic_cell_side_angstrom": 14.317, "positions_angstrom": {"Ag": [[8.563, 3.849, 6.162], [7.094, 3.363, 1.143], [6.202, 11.107, 9.805], [8.698, 1.929, 3.96], [3.618, 6.0, 12.6], [8.923, 2.249, 13.448], [0.479, 0.182, 10.972], [10.867, 12.679, 9.79], [6.076, 3.57, 9.43], [2.897, 1.244, 1.659], [7.739, 1.509, 10.733], [6.25, 12.666, 14.242], [7.295, 11.396, 3.798], [10.835, 11.422, 14.126], [13.189, 3.328, 4.585], [7.837, 6.017, 0.458], [6.921, 7.982, 10.527], [13.127, 6.348, 4.054]], "Ge": [[1.807, 7.318, 4.487], [4.775, 1.984, 13.102], [3.432, 7.793, 0.99], [11.089, 8.575, 8.224], [12.567, 1.481, 11.005], [2.496, 10.439, 7.067], [2.579, 5.067, 5.869], [5.344, 3.382, 4.495], [0.584, 9.172, 1.414], [0.539, 8.6, 10.693], [11.549, 0.279, 1.591], [9.746, 8.355, 13.345], [14.131, 5.174, 10.711], [4.034, 7.416, 8.046], [14.248, 7.013, 6.475], [10.794, 0.11, 7.589], [4.16, 9.923, 5.198], [7.046, 14.169, 6.67], [13.222, 10.571, 5.281], [2.82, 13.303, 0.238], [10.967, 5.205, 13.397], [4.456, 0.181, 11.493]], "Te": [[12.068, 7.443, 14.223], [9.888, 10.395, 11.768], [8.97, 0.559, 1.413], [7.691, 8.675, 4.482], [8.855, 11.163, 8.644], [6.195, 9.356, 6.783], [12.293, 10.222, 1.868], [8.816, 12.36, 6.055], [4.089, 1.338, 9.171], [5.603, 0.988, 1.038], [3.608, 9.827, 9.368], [4.194, 11.101, 1.102], [10.287, 0.392, 11.75], [8.532, 12.012, 1.377], [2.557, 3.238, 13.548], [5.077, 13.152, 7.974], [11.616, 13.004, 3.67], [6.69, 3.546, 12.327], [4.447, 7.801, 3.638], [13.331, 2.215, 1.934], [0.354, 12.52, 1.01], [7.952, 8.812, 0.92], [0.702, 0.214, 3.001], [11.057, 7.934, 2.89], [8.976, 6.208, 12.001], [12.358, 7.463, 10.558], [0.746, 6.459, 2.16], [1.59, 5.918, 8.233], [12.002, 6.065, 7.719], [4.634, 12.159, 3.973], [14.035, 10.614, 12.309], [4.002, 9.363, 13.009], [10.387, 9.343, 5.302], [6.077, 0.825, 4.448], [3.131, 3.667, 3.106], [8.47, 1.538, 8.042], [0.417, 1.714, 8.099], [11.143, 1.157, 5.052], [1.442, 2.66, 5.493], [13.587, 12.909, 6.597], [12.884, 3.616, 12.623], [12.07, 2.475, 8.553], [6.735, 13.34, 11.579], [5.001, 4.504, 6.796], [12.443, 13.659, 13.63], [8.583, 7.574, 8.402], [0.006, 9.455, 7.504], [1.193, 10.162, 3.864], [11.083, 4.969, 5.228], [5.04, 5.705, 0.66], [8.734, 4.815, 8.727], [0.989, 6.739, 12.595], [1.732, 2.752, 10.877], [4.945, 6.105, 10.183], [13.569, 12.163, 9.974], [9.997, 4.116, 1.192], [2.516, 12.815, 11.92], [2.058, 13.01, 6.818], [6.732, 9.839, 12.457], [7.482, 4.57, 3.689]]}}, "structure_relaxed_by_dft": {"cubic_cell_side_angstrom": 14.49, "positions_angstrom": {"Ag": [[9.606, 4.302, 5.633], [6.483, 3.622, 1.515], [6.305, 11.377, 9.641], [8.88, 2.126, 3.911], [3.754, 6.607, 12.636], [8.932, 2.228, 13.545], [0.374, 0.085, 11.244], [11.017, 12.941, 9.775], [5.743, 3.288, 9.791], [2.789, 1.353, 1.552], [7.685, 1.299, 11.026], [6.111, 12.766, 14.439], [7.367, 11.514, 3.846], [10.403, 11.764, 14.027], [13.77, 3.264, 4.337], [7.543, 6.131, 0.738], [7.19, 7.743, 10.634], [13.811, 7.88, 3.869]], "Ge": [[2.135, 6.9, 4.873], [4.987, 2.001, 13.28], [3.06, 7.642, 1.432], [11.29, 8.54, 8.206], [12.639, 1.456, 11.255], [2.558, 10.617, 7.193], [2.731, 4.897, 6.398], [5.604, 3.296, 4.885], [0.113, 9.909, 1.511], [0.433, 8.386, 10.757], [11.679, 0.779, 1.628], [9.975, 8.247, 13.109], [14.345, 4.844, 10.99], [4.061, 7.607, 8.214], [0.121, 7.357, 6.587], [10.969, 0.42, 7.801], [4.182, 10.024, 5.241], [7.291, 14.391, 6.923], [13.131, 10.937, 5.719], [2.944, 13.337, 0.264], [11.027, 5.168, 13.616], [4.435, 0.114, 11.737]], "Te": [[12.187, 7.469, 14.341], [10.08, 10.407, 11.701], [8.915, 0.694, 1.39], [7.802, 8.752, 4.442], [9.015, 11.331, 8.689], [6.325, 9.445, 6.723], [12.006, 10.737, 1.643], [8.939, 12.552, 6.085], [3.942, 1.164, 9.392], [5.63, 1.013, 1.137], [3.756, 10.025, 9.541], [4.211, 11.015, 1.031], [10.352, 0.272, 11.948], [8.431, 12.345, 1.387], [2.774, 3.287, 13.854], [5.15, 13.389, 7.983], [11.537, 13.507, 3.694], [6.84, 3.615, 12.355], [4.508, 7.76, 3.783], [14.42, 1.822, 1.959], [0.377, 12.597, 0.817], [8.122, 8.767, 0.455], [0.673, 13.966, 3.249], [11.23, 8.352, 2.875], [9.432, 6.066, 11.68], [12.532, 7.186, 10.371], [0.991, 6.069, 2.592], [1.595, 6.142, 8.535], [12.325, 6.101, 7.357], [4.661, 12.202, 3.815], [14.181, 10.518, 12.204], [4.039, 9.425, 12.912], [10.447, 9.607, 5.386], [6.427, 0.811, 4.654], [3.373, 3.42, 3.51], [8.565, 1.631, 8.425], [0.299, 1.891, 8.408], [11.285, 1.456, 5.157], [1.616, 2.571, 5.767], [13.754, 13.31, 6.859], [12.968, 3.466, 13.085], [12.16, 2.742, 8.878], [6.656, 13.321, 11.761], [5.271, 4.466, 7.186], [12.34, 13.81, 13.851], [8.748, 7.589, 8.352], [0.033, 9.743, 7.813], [0.752, 10.429, 4.094], [11.941, 5.335, 4.61], [4.769, 5.715, 0.566], [8.891, 4.806, 8.233], [0.981, 6.625, 12.722], [1.76, 2.605, 11.286], [4.98, 6.141, 10.259], [13.736, 12.294, 9.967], [9.614, 4.265, 1.074], [2.502, 12.907, 12.131], [2.089, 13.192, 6.818], [6.802, 9.723, 12.473], [7.513, 4.715, 3.86]]}}, "run_times": ["melt and quench on the learned potential PET-MAD-S 1.6 (with VASP's single points, to correct its pressure), 6 runs (100 atoms): 3,994 to 6,796 s each on 4 vCPUs (AMD EPYC, Intel Xeon).", "r²SCAN+rVV10 relaxation in VASP, 6 runs (100 atoms): 884 to 4,299 s each on 16 vCPUs (AMD EPYC, Intel Xeon).", "a step, with no result, 4 runs: 96 to 17,675 s each on 16 vCPUs (AMD EPYC).", "r²SCAN+rVV10 elastic constants in VASP, 6 runs (100 atoms): 974 to 2,059 s each on 16 vCPUs (AMD EPYC, Intel Xeon).", "HSE06 levels in VASP, 4 runs (100 atoms): 255 to 358 s each on 16 vCPUs (AMD EPYC, Intel Xeon).", "r²SCAN optical spectrum in VASP, 4 runs (100 atoms): 638 to 1,189 s each on 16 vCPUs (AMD EPYC, Intel Xeon)."]}